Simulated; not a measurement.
{"formula": "Pt2TeSe3", "space_group": "C2/m", "property": "Seebeck coefficient against doping and temperature", "of": {"carriers": "electrons"}, "method": {"name": "Boltzmann equation at a constant relaxation time, on r²SCAN's bands with spin–orbit coupling and without rVV10", "program": "The DFT code and BoltzTraP2 26.3.1", "known_error": "In our tests on six undoped semimetals at 300 K, it had the wrong sign in four, and missed the measured coefficients by 9 to 177 μV/K. In later tests with the DFT code on ScAs and WSi₂, whose bands overlap by over 1 eV, it had the right signs, and missed their small coefficients by up to 7 μV/K. In our tests on 18 doped crystals with gaps under 1 eV in r²SCAN, it missed 76 measured coefficients by 24 μV/K in the median, and nine in ten by under 100. Our checks add no k-points between the lines that a note describes, so a value can occasionally be off by several times what they show, above all where many bands cross near an edge, as in a supercell."}, "notes": ["The undoped values hang on the gap, and the coefficient above all on the assumption that electrons and holes have the same relaxation time.", "Each mass is that of one parabolic band with as many electrons and the same conductivity or Seebeck coefficient. Those are of the electrons alone, and count the undoped crystal's own among them.", "The values without an axis are for grains of all orientations side by side. In so low a symmetry the axes are the conductivity's principal ones, which are found anew at each doping and temperature.", "While one sign of carrier conducts, the coefficient depends on how the relaxation time changes with energy, and not on its length. The second set of values has scattering in proportion to the density of states, which in doped crystals missed measurements by more, nearly always falling short, and sometimes had the wrong sign.", "Doping only moves the Fermi level in the static crystal's bands, which is crude at 10²¹ per cm³. Phonon drag and polarons are left out, and whether the crystal can be so doped or so heated isn't calculated.", "The remaining notes are on the crystal's structure and ground state.", "Without spin–orbit coupling, a narrow gap in r²SCAN+rVV10 of a compound of Sb, Te, Hg or Tl can be too wide as well as too narrow."], "caution": "Some of these results are doubtful; see the notes after them.", "structure": {"cell": {"a": 15.853, "b": 3.764, "c": 13, "beta": 131.43}, "sites": [["Pt", "4i", 0.2456, 0, 0.1201], ["Pt", "4i", 0.253, 0, 0.6249], ["Te", "4i", 0.1233, 0, 0.1916], ["Se", "4i", 0.1472, 0, 0.7079], ["Se", "4i", 0.362, 0, 0.5468], ["Se", "4i", 0.3615, 0, 0.0506]], "relaxed_in": "r²SCAN+rVV10", "starting_structure": "a calculated one from the Alexandria database"}, "values": {"net_doping_per_cm3": [1e+18, 1e+19, 1e+20, 1e+21], "seebeck_coefficient_microvolt_per_K": {"300 K": [-78, -156, -135, -51], "600 K": [-80, -94, -166, -89], "900 K": [-92, -97, -137, -116]}, "seebeck_coefficient_with_scattering_by_density_of_states_microvolt_per_K": {"300 K": [-165, -181, -88, -17], "600 K": [-100, -106, -119, -37], "900 K": [-75, -77, -95, -55]}, "seebeck_coefficient_by_axis_microvolt_per_K": {"best conducting": {"300 K": [-180, -210, -125, -47], "600 K": [-116, -126, -166, -83], "900 K": [-95, -100, -136, -111]}, "second": {"300 K": [-69, -156, -139, -55], "600 K": [-72, -90, -173, -95], "900 K": [-93, -99, -144, -119]}, "third": {"300 K": [97, -16, -158, -52], "600 K": [-28, -41, -152, -91], "900 K": [-82, -87, -128, -120]}}, "conductivity_over_relaxation_time_1e18_per_ohm_m_s": {"300 K": [0.82, 1.0, 5.4, 52], "600 K": [4.4, 4.5, 7.0, 50], "900 K": [9.7, 9.8, 11, 47]}, "conductivity_over_relaxation_time_by_axis_1e18_per_ohm_m_s": {"best conducting": {"300 K": [1.1, 1.5, 8.2, 62], "600 K": [5.5, 5.7, 9.4, 59], "900 K": [12, 12, 14, 55]}, "second": {"300 K": [0.83, 1.0, 5.4, 60], "600 K": [4.6, 4.8, 7.3, 58], "900 K": [11, 11, 13, 54]}, "third": {"300 K": [0.58, 0.57, 2.5, 36], "600 K": [3.1, 3.1, 4.2, 33], "900 K": [6.6, 6.7, 7.6, 31]}}, "undoped_seebeck_coefficient_microvolt_per_K": {"300 K": -66, "600 K": -78, "900 K": -91}, "undoped_seebeck_coefficient_with_scattering_by_density_of_states_microvolt_per_K": {"300 K": -160, "600 K": -99, "900 K": -74}, "undoped_seebeck_coefficient_by_axis_microvolt_per_K": {"best conducting": {"300 K": -174, "600 K": -114, "900 K": -95}, "second": {"300 K": -54, "600 K": -70, "900 K": -93}, "third": {"300 K": 106, "600 K": -27, "900 K": -82}}, "undoped_conductivity_over_relaxation_time_1e18_per_ohm_m_s": {"300 K": 0.81, "600 K": 4.4, "900 K": 9.7}, "undoped_conductivity_over_relaxation_time_by_axis_1e18_per_ohm_m_s": {"best conducting": {"300 K": 1.0, "600 K": 5.4, "900 K": 12}, "second": {"300 K": 0.82, "600 K": 4.6, "900 K": 11}, "third": {"300 K": 0.59, "600 K": 3.1, "900 K": 6.6}}, "undoped_carriers_of_each_sign_per_cm3": {"300 K": 9.8e+18, "600 K": 5.5e+19, "900 K": 1.3e+20}, "fermi_level_above_the_conduction_band_bottom_eV": {"300 K": [-0.02, -0.01, 0.06, 0.27], "600 K": [-0.01, -0.01, 0.04, 0.25], "900 K": [-0.01, -0.01, 0.03, 0.23]}, "conductivity_mass_in_electron_masses": {"300 K": [0.52, 0.52, 0.52, 0.54], "600 K": [0.53, 0.53, 0.53, 0.56], "900 K": [0.56, 0.56, 0.56, 0.61]}, "seebeck_mass_in_electron_masses": {"300 K": [1.1, 1.1, 1.2, 1.7], "600 K": [1.3, 1.3, 1.3, 1.6], "900 K": [1.4, 1.4, 1.4, 1.5]}, "highest_power_factor_over_relaxation_time_1e10_W_per_m_K2_s": {"300 K": 14, "600 K": 41, "900 K": 64}, "doping_at_that_power_factor_per_cm3": {"300 K": 9e+20, "600 K": 7e+20, "900 K": 8e+20}, "seebeck_coefficient_at_that_power_factor_microvolt_per_K": {"300 K": -54, "600 K": -105, "900 K": -127}, "with_a_coefficient_of_at_least_100_microvolt_per_K": {"highest_power_factor_over_relaxation_time_1e10_W_per_m_K2_s": {"300 K": 11}, "doping_at_that_power_factor_per_cm3": {"300 K": 2e+20}, "seebeck_coefficient_at_that_power_factor_microvolt_per_K": {"300 K": -102}}, "gap_of_these_bands_eV": 0.08}, "ground_state": {"method": "r²SCAN+rVV10", "program": "dft", "energy_above_hull_meV_per_atom": 34, "magnetic_order": "none"}, "notes_on_the_results": {"notes": ["The undoped crystal's own electrons and holes change the coefficient by 10 μV/K or more up to 10¹⁹ per cm³ at 300 K, up to 10²⁰ at 600 K and up to 10²⁰ at 900 K, and the second set's often at heavier doping and lower temperature too. Those values hang on the gap, and on giving electrons and holes the same relaxation time. r²SCAN usually makes a gap too narrow. HSE06 gives these bands a gap of 0.30 eV.", "The bands have a gap of 0.08 eV, against a gap of 0.14 eV without spin–orbit coupling. A narrow gap or an overlap can change much with the method, and these results with it.", "Within 0.3 eV of their bottom, the conduction bands have minima at a point near k = (0.99, 0.27, −0.5) (2 valleys), at a point near k = (0, 0.5, 0) (2 valleys, 0.10 eV higher), at a point near k = (0.54, 0, 0.03) (2 valleys, 0.21 eV higher) and at a point near k = (0.2, 0.26, −0.46) (4 valleys, 0.23 eV higher). Here k is in the reciprocal axes of the conventional cell. Valleys with a barrier of under 15 meV between them count as one. Where two bands cross, the interpolation can make the crossing look like a valley.", "The sums count the calculated bands' states within 1.2 eV of the band edges, with BoltzTraP2's limit on the Fermi function's argument (fd._FD_XMAX) set to 60. For the second set, our script finds the mean squared velocity at each energy in bins of 0.005 meV, on up to eight randomly shifted k-meshes.", "BoltzTraP2 interpolated the bands from 1,168 k-points that symmetry leaves distinct, and misses further points near the edges by about 1 meV. The crystal's lattice planes lie up to 9.7 Å apart, so each k-point near a band edge was put on a line of 12 across the zone, at right angles to those planes. As a check, the sums were repeated with lines of half as many, and with a Fourier series that is smoother from one line to the next, and on a coarser mesh of the interpolated bands, each time with other random shifts. That changes the given tables of Seebeck coefficients and conductivities by 3% or less, with a coefficient's size taken as at least 86 μV/K and at most 500.", "The highest power factor is sought among the dopings of 10¹⁷ to 10²¹ per cm³ that give the coefficient the carriers' own sign, and leave the Fermi level within 0.5 eV of the gap. At 300 K its coefficient is under 100 μV/K in size, so the carriers' own conduction of heat would leave a poor thermoelectric."]}, "run_times": {"this_property": ["r²SCAN single point, 2 runs (12 atoms): 17 s (36 k-points) and 20 s (120 k-points) on 4 vCPUs (AMD EPYC).", "r²SCAN single point with band energies, 3 runs (12 atoms, 80 k-points): from 12 s (bands at 45 k-points) to 18 s (bands at 127 k-points) on 16 vCPUs (AMD EPYC), summing to 45 s.", "r²SCAN+SOC single point with band energies, 5 runs (12 atoms, 81 k-points): from 20 s (bands at 36 k-points) to 1.7 min (bands at 130 k-points) on 16 vCPUs, summing to 6.5 min.", "r²SCAN+SOC single point with band energies, 4 runs (12 atoms, 81 k-points): from 77 s (bands at 166 k-points) to 2.5 min (bands at 165 k-points) on 16 vCPUs (Intel Xeon), summing to 8.1 min.", "BoltzTraP2, band interpolation and Boltzmann transport, 4 runs (12 atoms, 11 bands): from 10 s (1,000 irreducible k-points) to 24 s (1,168 irreducible k-points) on 4 vCPUs (AMD EPYC), summing to 55 s.", "BoltzTraP2, band interpolation and search for valleys (12 atoms, 11 bands, 511 irreducible k-points): 4 s on 4 vCPUs (AMD EPYC).", "Together these used 4.2 vCPU-hours."]}}